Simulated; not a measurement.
{"formula": "C6H4Cl2MnN2", "space_group": "P2_1/c", "property": "refractive index and optical absorption", "method": {"name": "r²SCAN+rVV10 by independent particles, moved to HSE06's gap, without excitons, local fields, phonons or spin–orbit coupling", "program": "dft", "known_error": "We have no test on magnets, and in our tests on 54 other crystals with direct gaps over 1.2 eV, it missed the refractive index measured below the gap by 3% on average."}, "notes": ["In a magnet one shift for all transitions is crude, and those within an ion's own shell, which colour many such crystals, are missing. Local fields would lower the index and the absorption most for light polarised perpendicular to its chains.", "The onsets share the error of HSE06's gap. We have no test on such magnets, and in our tests on 44 magnetic insulators of 3d metals HSE06 missed the measured gap by 0.7 eV on average.", "The remaining notes are on the crystal's structure and ground state.", "Without a U, the gap in r²SCAN+rVV10 of a compound with moments on an open d shell can be several times too narrow.", "r²SCAN+rVV10 can choose the wrong magnetic order, or give one to a crystal that really has none."], "caution": "Some of these results are doubtful; see the notes after them.", "values": {"refractive_index_at_long_wavelengths": 1.71, "electronic_permittivity": 2.94, "refractive_index_at_589_nm": 1.75, "refractive_index_at_589_nm_by_polarisation": {"nearly perpendicular to the bc plane": 1.57, "at 8° from c": 1.74, "along b": 1.92}, "birefringence_at_long_wavelengths": 0.314, "birefringence_at_589_nm": 0.346, "abbe_number": 28, "onset_of_direct_absorption_at_1_per_μm_eV": 3.92, "onset_above_band_gap_eV": 0.5, "onset_of_direct_absorption_at_10_per_μm_eV": 5.65, "direct_absorption_at_589_nm_per_μm": 0, "efficiency_of_an_ideal_solar_cell_0.5_μm_thick_by_direct_absorption_percent": 0.7}, "structure": {"cell": {"a": 3.621, "b": 14.496, "c": 16.369, "beta": 92.72}, "sites": [["Mn", "4e", 0.2423, 0.1132, 0.4773], ["C", "4e", 0.217, 0.2077, 0.8749], ["C", "4e", 0.2399, 0.0513, 0.8207], ["C", "4e", 0.2544, 0.1484, 0.8086], ["C", "4e", 0.2715, 0.1652, 0.2917], ["C", "4e", 0.3072, 0.1858, 0.7312], ["C", "4e", 0.3136, 0.2194, 0.223], ["N", "4e", 0.2272, 0.5276, 0.3306], ["N", "4e", 0.2278, 0.2008, 0.3663], ["H", "4e", 0.1796, 0.1813, 0.9359], ["H", "4e", 0.2745, 0.0907, 0.2874], ["H", "4e", 0.3407, 0.1409, 0.6792], ["H", "4e", 0.352, 0.187, 0.1645], ["Cl", "4e", 0.2434, 0.7029, 0.9586], ["Cl", "4e", 0.266, 0.5103, 0.0901]], "relaxed_in": "r²SCAN+rVV10", "starting_structure": "a measured one from the Crystallography Open Database"}, "ground_state": {"method": "r²SCAN+rVV10", "program": "dft", "energy_above_hull_meV_per_atom": 253, "magnetic_order": "antiferromagnetic"}, "notes_on_the_results": {"notes": ["Every transition is moved up by 1.36 eV, which makes the least direct gap 3.42 eV, as in HSE06. That is also its band gap.", "The transition across r²SCAN+rVV10's least direct gap is weak: its Kane energy 2|p|²/m is 0.02 eV, as a mean over polarisations. That is summed over the 2 transitions within about 0.03 eV of the lowest. The first transition at that point whose mean Kane energy is 1 eV or more lies 2.30 eV higher.", "Direct absorption that is under 1 per μm, but can still matter in a thick piece, begins at the least direct gap of 3.42 eV.", "Some polarisation reaches 1 per μm at 3.50 eV, but from 4.58 to 4.85 eV none does, and only at 4.95 eV do they all. The first polarisation lies at 19° from c and the last along b, 90° apart. In between, the strongest absorption falls back to 0.34 per μm, at 4.72 eV.", "Up to 10 eV, the mean ε₂, smoothed by 0.1 eV, has a peak of 4.7 at 5.9 eV.", "A weaker band lies below the main absorption, and the onset at 1 per μm may be either's.", "The remaining notes are on the crystal's structure and ground state.", "The crystal's relaxation began in space group Pnma with 60 atoms in the primitive cell, and didn't keep that symmetry."]}, "run_times": {"this_property": ["HSE06 single point with band energies (120 atoms, 4 k-points, bands at 3 k-points, spin-polarised): 2.5 min on 32 vCPUs (AMD EPYC).", "r²SCAN+rVV10 single point with independent-particle optics (120 atoms, 24 k-points, 12-point k-mesh for the optics, 669 bands, k·p interpolation between the k-points, spin-polarised): 7.8 min on 16 vCPUs (AMD EPYC).", "r²SCAN+rVV10 single point with independent-particle optics (120 atoms, 24 k-points, 1 k-point for the optics, 209 empty bands, spin-polarised): 5.9 min on 16 vCPUs (AMD EPYC).", "Together these used 5.0 vCPU-hours."]}}